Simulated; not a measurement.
{"formula": "CaTi2O4", "space_group": "Cmcm", "property": "Raman spectrum", "method": {"name": "harmonic modes at Γ, from force constants by displacements in r²SCAN+U", "program": "The DFT code, with our own scripts for the modes and their symmetries", "known_error": "In our tests on 11 magnets with a gap, ten of them with a U, half of 62 measured Raman lines were met within 1.2%, and nine in ten within 3.8%."}, "notes": ["Only a few kinds of bond are examined in naming a mode's motion, so it may also stretch others.", "The magnetic order has less symmetry than the atoms, and the modes are averaged over its domains, so any splitting that it causes is left out.", "Scattering by magnons is left out.", "The remaining notes are on the crystal's structure and ground state.", "r²SCAN+U can choose the wrong magnetic order, or give one to a crystal that really has none.", "A U can give moments to a compound with one d electron that really has none, as it does the metal SrVO₃, and VO₂, whose ions really pair."], "caution": "The crystal's structure or ground state is in some doubt; see the notes after the results.", "values": {"lines_allowed_by_symmetry": 18, "strongest_line_cm-1": null, "strongest_line_percent_of_area": null, "strongest_line_efficiency_1e-9_per_cm_per_sr": null, "total_efficiency_1e-9_per_cm_per_sr": null, "lines": [{"frequency_cm-1": 172, "symmetry": "B1g", "kinetic_energy_and_motion": "Ca 74%, O 18%"}, {"frequency_cm-1": 186, "symmetry": "Ag", "kinetic_energy_and_motion": "Ca 69%, O 16%, Ti 15%"}, {"frequency_cm-1": 209, "symmetry": "B3g", "kinetic_energy_and_motion": "Ca 60%, Ti 39%"}, {"frequency_cm-1": 224, "symmetry": "B2g", "kinetic_energy_and_motion": "Ti 97%"}, {"frequency_cm-1": 229, "symmetry": "B1g", "kinetic_energy_and_motion": "Ti 88%"}, {"frequency_cm-1": 258, "symmetry": "B3g", "kinetic_energy_and_motion": "Ti 52%, Ca 35%"}, {"frequency_cm-1": 311, "symmetry": "Ag", "kinetic_energy_and_motion": "Ti 93%"}, {"frequency_cm-1": 331, "symmetry": "B1g", "kinetic_energy_and_motion": "O 85%"}, {"frequency_cm-1": 364, "symmetry": "Ag", "kinetic_energy_and_motion": "O 61%, Ca 27%"}, {"frequency_cm-1": 379, "symmetry": "B3g", "kinetic_energy_and_motion": "Ti 90%"}, {"frequency_cm-1": 415, "symmetry": "B3g", "kinetic_energy_and_motion": "O 94%; stretches Ti–O"}, {"frequency_cm-1": 429, "symmetry": "Ag", "kinetic_energy_and_motion": "O 58%, Ti 40%; stretches Ti–O"}, {"frequency_cm-1": 447, "symmetry": "B2g", "kinetic_energy_and_motion": "O 97%; stretches Ti–O"}, {"frequency_cm-1": 452, "symmetry": "B1g", "kinetic_energy_and_motion": "O 95%; stretches Ti–O"}, {"frequency_cm-1": 485, "symmetry": "Ag", "kinetic_energy_and_motion": "O 60%, Ti 37%"}, {"frequency_cm-1": 502, "symmetry": "B3g", "kinetic_energy_and_motion": "O 95%; stretches Ti–O"}, {"frequency_cm-1": 586, "symmetry": "Ag", "kinetic_energy_and_motion": "O 98%"}, {"frequency_cm-1": 726, "symmetry": "B3g", "kinetic_energy_and_motion": "O 88%; stretches Ti–O"}], "optical_modes_by_where_symmetry_allows_them": {"Raman": "6Ag + 4B1g + 2B2g + 6B3g", "infrared": "7B1u + 7B2u + 4B3u", "neither Raman nor infrared": "3Au"}}, "structure": {"cell": {"a": 3.094, "b": 10.025, "c": 9.986}, "sites": [["Ca", "4c", 0, 0.1142, 0.25], ["Ti", "8f", 0, 0.368, 0.0678], ["O", "4a", 0, 0, 0], ["O", "4c", 0, 0.4408, 0.25], ["O", "8f", 0, 0.2722, 0.6072]], "relaxed_in": "r²SCAN+U (U = 1.4 eV on Ti)", "starting_structure": "a measured one from the Crystallography Open Database"}, "ground_state": {"method": "r²SCAN+U", "program": "dft", "energy_above_hull_meV_per_atom": 0, "magnetic_order": "antiferromagnetic"}, "notes_on_the_results": {"notes": ["The lines' areas aren't calculated. The DFT code gives a magnet's only in a GGA, and in PBEsol without a U this one has no gap, or almost none.", "A separate calculation of its harmonic spectrum, by frozen waves, found no imaginary mode at its own wavevectors.", "The remaining notes are on the crystal's structure and ground state.", "Only estimates put some other structures of this formula higher, so one may still be lower. They rest on stored DFT results in the DFT code's r²SCAN+U+rVV10, shifted by a fit to the scale of the DFT code's r²SCAN+U. Only the shift depends on structures that a learned potential relaxed.", "The lowest calculated mixture of competing phases rests on the fitted energy of Ti, with which that metal's compounds are usually off by 0.1 eV for each of its atoms, and seldom by over 0.3. Alloys and other metal-rich compounds of Ti are left out in r²SCAN+U, and one of them might lower the mixture."]}, "run_times": {"this_property": ["r²SCAN+U finite-difference Γ-point phonons with their ground state (28 atoms, 90 k-points, spin-polarised): 56 min on 16 vCPUs (AMD EPYC).", "PBEsol single point (28 atoms, 40 k-points, spin-polarised): 21 s on 4 vCPUs (AMD EPYC).", "Together these used 15 vCPU-hours."]}}